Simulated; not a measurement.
{"property": "adsorption energy", "adsorbate": "ZnMe2", "adsorbate_name": "dimethylzinc", "adsorbate_formula": "C2H6Zn", "surface": "bare bixbyite In₂O₃(111)", "series": ["Adsorption of compounds of Zn on bare bixbyite In₂O₃(111), changing the ligands", "Adsorption of ZnMe2 on bare oxides, changing the oxide", "Adsorption of ZnMe2 on bixbyite In₂O₃(111), changing how the surface is ended"], "definition": "The energy of the slab with one adsorbate, less those of the relaxed clean slab and the free adsorbate, so that a negative one means binding. It has no zero-point, thermal or spin–orbit term.", "method": "Plane-wave PAW DFT, with a dipole correction and Gaussian smearing of 0.01 eV, extrapolated to none. r²SCAN+rVV10 relaxed the slabs at a cutoff of 570 eV with the Γ point. rev-vdW-DF2, RPBE-D3, HSE06-D3 and ωB97M-V are self-consistent single points on those structures, at 510 eV (570 for ωB97M-V). D3 is the dftd3 library's, with zero damping for RPBE and Becke–Johnson damping for HSE06. The free adsorbate is in a box, at Γ, relaxed from a conformer that the learned potential OrbMol chose. The DFT code's cutoffs are the middle of a smooth edge, and its single points have its search for lower electronic states. The slab's runs have no spin, and that with the adsorbate was tested for a magnetic state.", "slab": "The slab was cut from the bulk crystal, with 3 trilayers, of which the lowest is held. Its back is bare and relaxed. Its cell has 72 O and 48 In, and one adsorbate on one side, which is 0.56 per nm².", "search": "The learned potential PET-MAD with D3 proposed poses from 80 starts and 48 further moves, and a second search proposed other sites for a product. DFT took a few steps in 13 trials, and went on to relax 6. The search was for the whole molecule, and didn't look for its reactions, whose products may lie much lower. Starts were put in contact, so a barrier may lie between the gas and a structure here.", "known_errors": "Against 25 measured energies of small molecules on bare MgO, TiO₂ and ZnO, r²SCAN+rVV10 passed our check. It missed them by 0.12 eV on average (20% of their mean), always binding too strongly, and changes between like cases by 0.08 eV (23%). The other methods' errors in the energies were 9% in rev-vdW-DF2, 17% in RPBE-D3, 24% in HSE06-D3 and 19% in ωB97M-V. None of those adsorbates had Zn, so this case counts as unchecked. In 76 adsorptions of molecules on silicon and, less often, its oxide and nitride, mostly weak ones, the mean differences from our values corrected to CCSD(T) were 8% (0.05 eV) for r²SCAN+rVV10, 10% for rev-vdW-DF2, 12% for ωB97M-V, 15% for RPBE-D3 and 17% for HSE06-D3. In 70 random cases, two searches that were at least as thorough as this one differed by over 0.05 eV in five (by up to 1.2 eV, or about 50%), and in a sixth only one of them found a minimum with the molecule whole. So a lower structure is missed in a few per cent or more. In 25 cases, 1.3 to 2 times the area moved the energy by 0.02 eV on average (1%), and 0.19 at most. In 27 cases on nine crystalline faces, a slab half as thick again moved it by 0.01 eV on average (1%) and 0.08 at most, but on rutile TiO₂(110) the thickness moved it by up to 0.3 eV (12%).", "doubts": ["Some of these results are doubtful; see the notes after them."], "adsorption_energy_eV": {"r²SCAN+rVV10": -1.16, "rev-vdW-DF2": -0.79, "RPBE-D3": -0.77, "HSE06-D3": -1.15, "ωB97M-V": -1.13}, "agreement": "The 5 functionals agree on the sign. They span 0.39 eV, or 34% of r²SCAN+rVV10's value.", "lower_product_from_another_start": {"about": "So in r²SCAN+rVV10 the whole adsorbate is at best metastable. The barrier to this wasn't calculated and may be high, and other products may lie lower.", "mesh": "This state may have a partly filled band, so it and the clean slab also had single points with a Γ-centred 3×3 mesh. Those raise its energy in r²SCAN+rVV10 by 0.89 eV (31% of the first value), and give the values here. A rise from filling a band belongs to this coverage, and would be smaller for a more dilute adsorbate.", "binding": "It is split into CH3Zn (bonded to the surface's O) and CH3 (bonded to the surface's O). Within the adsorbate 1 Zn–C bond opened. Within the slab 1 In–O bond opened.", "energy_from_the_same_zero_eV": {"r²SCAN+rVV10": -1.98, "rev-vdW-DF2": -2.22, "RPBE-D3": -1.86, "HSE06-D3": null, "ωB97M-V": null}, "why_null": {"HSE06-D3": "It was run only on the first mesh, which is too coarse for this state.", "ωB97M-V": "This state may have a partly filled band, which a hybrid with full exchange at long range doesn't suit."}, "the_same_on_the_first_mesh_which_is_too_coarse_eV": {"r²SCAN+rVV10": -2.87, "rev-vdW-DF2": -3.12, "RPBE-D3": -2.75, "HSE06-D3": -2.73, "ωB97M-V": null}}, "log10_of_the_desorption_rate_per_s": {"about": "Only an estimate, which takes the binding energy for the barrier. Its prefactor of 1e16 per second is assumed, and could be off by two or three powers of ten. Each 0.1 eV of error in the energy is about another, and r²SCAN+rVV10 mostly binds too strongly, so the true rate is probably higher, and may lie outside the range. A reaction may come first.", "150 °C": {"r²SCAN+rVV10": 2, "range_over_the_functionals": [2, 7]}, "300 °C": {"r²SCAN+rVV10": 6, "range_over_the_functionals": [6, 9]}}, "in_r²SCAN+rVV10": {"geometry": {"about": "A bond here is a distance within 0.4 Å of the sum of two covalent radii, or 0.3 Å with H.", "binding": "Its Zn is bonded to 1 O of the surface.", "bonds_to_the_surface": {"adsorbate Zn (which had bonds to 2 C) to surface O (which had bonds to 3 In)": {"ang": [2.07], "bond_index_ICOBI": [0.13]}}, "height_of_its_lowest_C_over_the_outermost_O_ang": 1.33, "its_most_changed_bonds_free_and_adsorbed_ang": {"Zn–C": [[1.914, 2.028], [1.914, 1.938]]}, "angles_free_and_adsorbed_deg": {"at its bonded Zn": [[180.0], [147.4]]}, "largest_move_in_the_slab_but_for_H_ang": {"In": 0.08}, "shortest_distance_to_its_periodic_images_ang": 9.36}, "parts_of_the_energy_eV": {"straining_the_slab": 0.11, "straining_the_adsorbate": 0.43, "joining_the_two_in_those_shapes": -1.7}, "rVV10's_term_within_the_whole_eV": -0.32, "bader_charges_e": {"net_on_the_adsorbate's_atoms": 0.0, "at_its_closest_bonds_before_and_after": {"adsorbate Zn (which had bonds to 2 C)": [0.8, 0.92], "surface O (which had bonds to 3 In)": [-1.24, -1.28]}}, "dipole_of_the_free_adsorbate_debye": 0.0, "shift_of_the_vacuum_level_on_adsorption_eV": 0.1, "structure": {"about": "In Å, from the slab's nearest atom, with z along the outward normal.", "cell_ang": [[14.324, 0.0, 0.0], [-7.162, 12.405, 0.0], [0.0, 0.0, 29.0]], "adsorbate": ["Zn -1.13 -0.49 1.66", "C -0.07 -1.64 2.80", "H -0.63 -2.07 3.64", "H 0.77 -1.08 3.21", "H 0.34 -2.46 2.21", "C -2.93 0.37 1.30", "H -3.38 0.21 2.29", "H -3.02 1.45 1.15", "H -3.59 -0.14 0.60"], "nearest_atoms_of_the_slab": ["O 0.00 0.00 0.00", "In -1.56 1.16 -0.94", "O -5.04 -1.17 -1.42", "O -1.67 3.24 -0.39", "In -5.49 1.06 -1.12", "O -3.52 1.69 -1.67", "In -3.31 -2.32 -1.35", "O 1.51 -3.12 -0.41", "O -1.88 -0.75 -1.88", "In -3.61 3.86 -0.90", "In -0.04 -1.86 -1.18", "O -1.58 -3.19 -0.53", "O -5.58 3.13 -0.50", "O -7.28 0.16 -0.54"]}}, "orbital_levels_from_the_vacuum_eV": {"about": "A thin slab's edges differ from a thick crystal's, and may be those of either face. An empty level within 1.2 eV of the vacuum is left out.", "r²SCAN+rVV10": {"clean_slab_over_the_whole_zone": {"highest_filled": -6.5, "lowest_empty": -5.09}, "free_adsorbate": {"highest_filled": -6.28}, "with_the_adsorbate_on_the_mesh": {"highest_filled": -5.95, "lowest_empty": -5.17, "shares_of_those_on_the_adsorbate": [0.85, 0.02]}}, "HSE06": {"clean_slab_over_the_whole_zone": {"highest_filled": -7.18, "lowest_empty": -4.79}, "free_adsorbate": {"highest_filled": -6.83}, "with_the_adsorbate_on_the_mesh": {"highest_filled": -6.42, "lowest_empty": -4.94, "shares_of_those_on_the_adsorbate": [0.88, 0.01]}}}, "notes_on_the_results": {"doubts": ["In the product from another start the highest filled level lies on the slab, and in HSE06 is 1.9 eV above that of the clean one, when both are counted from the vacuum on the slab's far side. That is close to the clean one's gap on the relaxations' mesh (2.4 eV), given that a transfer of charge also shifts the bands. So electrons have probably gone into the slab's conduction band. That energy may then depend more than usual on the coverage and the functional, and a self-trapped state, which could be lower, wasn't searched for."]}, "runs_below": "They are those on the slab with its adsorbate, and any that ran out of memory. The references' had like inputs, and are left out with their warnings. The first steps were stopped after six on purpose, which the DFT code can call a failure.", "run_times": ["search for poses with the learned potential PET-MAD-S 1.6.0 and D3 (129 atoms): 1,218 s on 16 vCPUs (AMD EPYC).", "r²SCAN+rVV10 first steps from several poses in the DFT code, 4 runs (129 atoms): 333 to 888 s each on 8 vCPUs (AMD EPYC, Intel Xeon).", "r²SCAN+rVV10 relaxation, 6 runs (129 atoms): 163 to 914 s each on 8 vCPUs (AMD EPYC, Intel Xeon).", "relaxations with a learned potential, and not DFT (129 atoms): 31 s on one shared H100.", "r²SCAN+rVV10 single point, 4 runs (129 atoms): 231 to 413 s each on 16 vCPUs (Intel Xeon).", "rev-vdW-DF2 and RPBE single points, 2 runs (129 atoms): 66 to 72 s each on 8 vCPUs (AMD EPYC).", "HSE06 single point, 2 runs (129 atoms): 600 to 1,910 s each on 8 vCPUs (AMD EPYC, Intel Xeon).", "run in the DFT code that needed more memory, 2 runs: 390 to 627 s each on 8 vCPUs (AMD EPYC).", "ωB97M-V single point, 2 runs (129 atoms): 786 to 1,244 s each on 16 vCPUs (AMD EPYC).", "rev-vdW-DF2 single point (129 atoms): 245 s on 16 vCPUs (Intel Xeon).", "RPBE single point (129 atoms): 72 s on 16 vCPUs (AMD EPYC)."]}